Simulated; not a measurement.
{"formula": "SrLa2Se4", "space_group": "Cmcm", "property": "spin–orbit splittings at the band edges", "method": {"name": "r²SCAN with spin–orbit coupling", "program": "dft", "known_error": "In our tests on 11 semiconductors with no atom heavier than tellurium, r²SCAN's split-off energies were typically 5% under the measured ones (in Carrier and Wei, arXiv:cond-mat/0403409), while its gaps are usually too narrow, and its spin splittings have had only one test against measurement (Sakano et al., arXiv:1205.3005)."}, "notes": ["The bands, and so the gap, were made self-consistent with spin–orbit coupling, with no atom moved.", "The crystal has an inversion, which with time reversal keeps every level twofold, so no band's spins are split.", "Coordinates of k are in the reciprocal axes of the conventional cell.", "The remaining notes are on the crystal's structure and ground state.", "The gap in r²SCAN+rVV10 is typically 20 to 30% too narrow, by our tests."], "caution": "Some of these results are doubtful; see the notes after them.", "values": {"r²SCAN_gap_without_the_coupling_eV": 1.66, "r²SCAN_gap_with_the_coupling_eV": 1.6, "valence_top_at": "Γ", "conduction_bottom_at": "zone-boundary point k = (0, 1, 0)", "valence_spin_splitting_meV": 0, "valence_spin_splitting_coefficient_α_eV_Å": 0, "conduction_spin_splitting_meV": 0, "conduction_spin_splitting_coefficient_α_eV_Å": 0}, "structure": {"cell": {"a": 4.286, "b": 14.215, "c": 14.335}, "sites": [["Sr", "4c", 0, 0.1145, 0.25], ["La", "8f", 0, 0.3663, 0.0714], ["Se", "4a", 0, 0, 0], ["Se", "4c", 0, 0.463, 0.25], ["Se", "8f", 0, 0.2723, 0.6192]], "relaxed_in": "r²SCAN+rVV10", "starting_structure": "a calculated one from the Alexandria database"}, "ground_state": {"method": "r²SCAN+rVV10", "program": "dft", "energy_above_hull_meV_per_atom": 82, "magnetic_order": "none"}, "notes_on_the_results": {"notes": ["Without the coupling, the valence edge at Γ has three levels within 277 meV. With it, the second pair of levels there lies 186 meV lower than the first, and the third 385 meV lower. The closest fit to one threefold level has a split-off energy of 227 meV. That doesn't count as a value, since without the coupling another level lies only 109 meV beyond them, and may be among those pairs.", "Without the coupling, the conduction edge isn't a threefold level that lies clear of the other bands, so it gets no split-off energy.", "The remaining notes are on the crystal's structure and ground state.", "The crystal lies 82 meV per atom above another structure of this formula, one from the Materials Project in space group I-42d."]}, "run_times": {"this_property": ["r²SCAN single point, 2 runs (14 atoms): 13 s (24 k-points) and 29 s (96 k-points) on 4 vCPUs (AMD EPYC).", "r²SCAN single point with band energies (14 atoms, 24 k-points, bands at 60 k-points): 16 s on 16 vCPUs (AMD EPYC).", "r²SCAN single point with band energies, 2 runs (14 atoms, 24 k-points): 13 s (bands at 10 k-points) and 22 s (bands at 11 k-points) on 4 vCPUs (AMD EPYC).", "r²SCAN+SOC single point with band energies (14 atoms, 24 k-points, with a search for the band edges over many further k-points): 21 s on 16 vCPUs (AMD EPYC).", "Together these used 15 vCPU-minutes."]}}